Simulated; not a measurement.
{"formula": "SrB4O7", "space_group": "Pmn2_1", "property": "Pockels effect", "method": {"name": "r²SCAN perturbation theory for χ⁽²⁾, the Raman tensors, the Born charges and the vibrations at Γ, in a clamped cell at 0 K and at low optical frequency", "program": "The DFT code, with our own scripts for combining those by Veithen, Gonze and Ghosez's formula", "known_error": "In our tests on ten bulk crystals with gaps over 1.5 eV in r²SCAN, a main entry was typically 16% from the measured one and 0.6 to 1.3 times it, but three or four times off against films of AlN and GaN, and other entries were rougher."}, "notes": ["r is in Voigt's notation, with x, y and z along a, b and c. Symmetry gives the entries that aren't listed, and all change sign in the inverted crystal.", "Each largest value is over all polarisations of the light and directions of the field. The field's sense, which isn't given, is the one that makes r positive, and its parts' signs follow that.", "A field E changes the refractive index n by −n³rE/2.", "The remaining notes are on the crystal's structure and ground state.", "The gap in r²SCAN is typically 20 to 30% too narrow, by our tests."], "values": {"largest_r_pm_per_V": 0.83, "largest_n3r_pm_per_V": 4.35, "largest_n3r_over_the_permittivity_along_the_field_pm_per_V": 0.46, "of_the_largest_r": {"light_polarised": "along a", "field": "along c", "electrons_part_pm_per_V": 0.39, "ions_part_pm_per_V": 0.43, "clamped_permittivity_along_the_field": 9.39, "vibrations_that_give_most": [{"frequency_cm-1": 146, "part_pm_per_V": 0.49, "kinetic_energy": "63% on Sr and 29% on O"}, {"frequency_cm-1": 635, "part_pm_per_V": 0.1, "kinetic_energy": "55% on B and 45% on O"}]}, "r_pm_per_V": {"r13": -0.83, "r51": -0.58, "r23": -0.51, "r42": -0.35, "r33": 0.2}, "electrons_parts_pm_per_V": {"r13": -0.39, "r51": -0.39, "r23": -0.27, "r42": -0.27, "r33": 0.69}, "ions_parts_pm_per_V": {"r13": -0.43, "r51": -0.19, "r23": -0.23, "r42": -0.07, "r33": -0.49}, "refractive_indices_for_light_polarised": {"along a": 1.739, "along b": 1.741, "along c": 1.743}}, "measured": ["Measured: refractive index 1.7353 (at 589 nm, middle principal value).", "Measured: refractive index 1.7377 (at 589 nm, greatest principal value).", "Measured: refractive index 1.734 (at 589 nm, least principal value)."], "structure": {"cell": {"a": 10.719, "b": 4.429, "c": 4.238}, "sites": [["Sr", "2a", 0, 0.2117, 0], ["B", "4b", 0.1217, 0.674, 0.4707], ["B", "4b", 0.249, 0.8218, 0.9954], ["O", "2a", 0, 0.7722, 0.5766], ["O", "4b", 0.1355, 0.7266, 0.1346], ["O", "4b", 0.1414, 0.357, 0.5421], ["O", "4b", 0.2223, 0.868, 0.6383]], "relaxed_in": "r²SCAN", "starting_structure": "a measured one from the Crystallography Open Database"}, "ground_state": {"method": "r²SCAN", "program": "dft", "energy_above_hull_meV_per_atom": 0, "magnetic_order": "none"}, "notes_on_the_results": {"notes": ["The electrons' response keeps r²SCAN's own gap, which is about 8.0 eV on its k-mesh, though a mesh can miss the band edges. The cell is clamped, as above its acoustic resonances, so the part that a piezoelectric strain adds is left out.", "The product n³r is largest for about the same light and field as r.", "The ratio of n³r to the clamped permittivity along the field is largest for about the same light and field as r."]}, "run_times": {"this_property": ["r²SCAN DFPT Raman tensors and χ⁽²⁾ with their ground state (24 atoms, 32 k-points, further k-points of its own for the field's response): 36 s on 16 vCPUs (AMD EPYC).", "r²SCAN DFPT Γ-point phonons, permittivity and Born charges with their ground state (24 atoms, 60 k-points, further k-points of its own for the field's response): 2.2 min on 4 vCPUs (AMD EPYC 9R45).", "Together these used 18 vCPU-minutes."]}}